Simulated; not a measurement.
{"step": "CH3C(CH2)CH3* → CH3C(CH2)CH2* + H*", "face": "β-Mo₂N(001)", "about": "Part of a network of reactions for the thermal atomic layer deposition of Mo2N on itself. The slab was cut from the crystal at rev-vdW-DF2's lattice (a = 4.244, c = 7.987 Å), and is 10.3 Å thick, with its lowest 67% of atoms held and Mo and N outermost. In rev-vdW-DF2 it had the lowest surface energy of 12 endings with the film's own formula, of 8 low-index faces that aren't polar, each in its smallest cell. In rev-vdW-DF2's tests of this slab with Cl, CO and an adatom, a finer k-mesh than the energies' moved an energy of adsorption by up to 0.03 eV (1.3%), a wider cell (where the site was the same) by 0.01 eV (0.4%), and more held layers by 0.01 eV (0.6%), where the percentages are of those energies' mean size. In rev-vdW-DF2 3.5% of the bulk crystal's phonon modes are imaginary, down to 125i cm⁻¹, so it may distort, though this slab didn't. By that functional's static energies this ending would take up more N wherever the film is stable, so a lone fragment here binds to a face that would probably be partly covered. Vibrations are taken on a rigid slab, so by the reduced mass the stretch of a bond to one of its N, other than H's, can be a quarter or more too low. The film is taken to be this form of the crystal, though it may grow in another, or be amorphous.", "method": "Plane-wave PAW DFT in our DFT code. rev-vdW-DF2 made the structures and vibrations, from starts that learned potentials proposed, and r²SCAN+rVV10, optB88-vdW and RPBE are single points on those structures. optB88-vdW is close kin to rev-vdW-DF2, so their agreement shows little, and RPBE has no dispersion, so it binds large fragments too weakly. A star marks what is adsorbed. Each fragment is alone in its cell on a clean face, where a film that grows is crowded and rough. Energies are electronic, with no zero-point energy unless they say so. The slab is Mo72N36, with its lowest 72 atoms held, in a cell of 1.08 nm² by 27.5 Å, with a dipole correction. Its k-mesh is 2×2 shifted for structures and 3×3 shifted for energies, which are extrapolated from a Gaussian smearing of 0.2 eV. Each energy had a search for lower electronic states. rev-vdW-DF2's also tested for a magnet, and the other methods have spin only where it found one. Wavenumbers are with the slab held still, so by the reduced mass the stretch of a bond to one of its atoms is too low, by up to about half where that atom is much the lighter. Reactants and products are each at their lowest found, and apart, from runs that aren't among those timed here. Free molecules and solids were relaxed in rev-vdW-DF2 too, in cells and meshes of their own, and each method has one cutoff for them and the slab. Atoms count as bonded within 1.22 times the sum of their covalent radii plus 0.1 Å, and hollows of different stacking aren't told apart.", "search": "The learned potential PET-MAD began 18 scans and 40 guesses with the bonds half made, and refined the lowest, which it also tried at 24 other places. Another learned potential climbed from 32 copies of the lowest tops. DFT tried 3 of the lowest paths, and a lower one may exist. Moves between sites and conformers are taken to be faster than the step. One calculator jumped between all these structures, which is the likely cause of any warning on its trajectory's energy.", "known_errors": ["Against 15 barriers of small molecules on Ru, Rh, Ir and NiAl, derived from measurements (three are those of functionals that match molecular beams, one of them RPBE), the mean absolute error was 0.41 eV (46% of the mean size) in rev-vdW-DF2, 0.50 (55%) in r²SCAN+rVV10, 0.35 (39%) in optB88-vdW and 0.16 (18%) in RPBE. On average rev-vdW-DF2 put the 7 from the gas 0.56 eV (77%) too low, the 5 splittings on the surface 0.29 eV (31%) too low and the 3 recombinations 0.28 eV (22%) too high. In rev-vdW-DF2, 29 differences between them of over 0.2 eV (0.87 on average) were 58% off, and 86% had the right sign. So rev-vdW-DF2 missed our pass mark (0.2 eV and 25%, with differences under 50% off and 85% right in sign). RPBE met it. Trends between faces are barely tested. No measured case had a halogen, a precursor or a large ligand, or was on Mo or a silicide.", "A random 162 steps were searched again on PET-MAD alone, about three times as hard and from another seed. In rev-vdW-DF2 its top was over 0.1 eV lower (about 14% of a typical barrier) in 24, and that much higher in 11. Only 10 of the lower ones were converged saddles that lead to the products, and those were at most 0.5 eV lower.", "As a test of the program alone, VASP made r²SCAN+rVV10 single points on the same structures for 1099 steps of smaller fragments without spin. Its barriers differed from our DFT code's by a mean 0.004 eV (0.6% of their mean size), and by at most 0.03."], "outcome": "The top is a saddle that was converged on DFT's forces, with a negative curvature along its mode. DFT relaxations from its two sides gave the structures before and after it. Those could stop at 0.05 eV/Å, so either may be a shelf and no true minimum.", "top_above_the_reactants_eV": {"rev-vdW-DF2": 0.4, "r²SCAN+rVV10": 0.46, "optB88-vdW": 0.46, "RPBE": 0.54, "range": "0.14 eV, 30% of their mean size (0.06 eV without RPBE)"}, "top_above_the_free_molecule_eV": {"rev-vdW-DF2": -1.03, "r²SCAN+rVV10": -1.23, "optB88-vdW": -0.98, "RPBE": 0.42, "range": "1.65 eV, 180% of their mean size (0.25 eV without RPBE)", "signs": "differ, but only by RPBE's"}, "reaction_energy_eV": {"rev-vdW-DF2": -0.39, "r²SCAN+rVV10": -0.35, "optB88-vdW": -0.34, "RPBE": -0.27, "range": "0.12 eV, 36% of their mean size (0.05 eV without RPBE)", "signs": "agree"}, "rates": {"about": "By transition-state theory, at kT/h over the highest in free energy of the top and the two sides, with no tunnelling, diffusion or count of equivalent paths. Where two fragments meet, a constant is per site, and is to be multiplied by both coverages. The adsorbate's atoms vibrate harmonically on a rigid slab, with imaginary modes and those under 50 cm⁻¹ raised to that, which understates the entropy of what is loosely bound.", "°C": [200, 300, 400], "forward": {"rev-vdW-DF2_zero_point_change_to_the_top_eV": -0.13, "rev-vdW-DF2_prefactor_over_the_top_at_300_°C_per_s": "2.8e+12", "log10_rate_constant_per_s": {"rev-vdW-DF2": [9.5, 10.1, 10.5], "r²SCAN+rVV10": [8.9, 9.6, 10.0], "optB88-vdW": [8.8, 9.5, 10.0], "RPBE": [8.1, 8.8, 9.4], "range": [1.4, 1.3, 1.1], "range_without_RPBE": [0.7, 0.6, 0.5]}}, "backward": {"rev-vdW-DF2_zero_point_change_to_the_top_eV": 0.03, "rev-vdW-DF2_prefactor_over_the_top_at_300_°C_per_s": "5.6e+12", "log10_rate_constant_per_s": {"rev-vdW-DF2": [4.0, 5.5, 6.6], "r²SCAN+rVV10": [3.8, 5.3, 6.5], "optB88-vdW": [3.9, 5.4, 6.5], "RPBE": [3.8, 5.4, 6.5], "range": [0.2, 0.2, 0.1], "range_without_RPBE": [0.2, 0.2, 0.1]}}, "from_the_gas": {"about": "Of an ideal gas that is trapped at every collision, and then either leaves or takes this step, on 15 sites a nm².", "collisions_per_site_and_s_at_10_Pa": [11000.0, 9800.0, 9000.0], "log10_chance_per_collision": {"rev-vdW-DF2": [0.0, 0.0, 0.0], "r²SCAN+rVV10": [0.0, 0.0, 0.0], "optB88-vdW": [0.0, 0.0, 0.0], "RPBE": [-8.4, -7.8, -7.3], "range": [8.4, 7.8, 7.3], "range_without_RPBE": [0.0, 0.0, 0.0]}}}, "in_rev-vdW-DF2": {"apart": {"CH3C(CH2)CH3*": "C to 1 Mo (×2)", "CH3C(CH2)CH2*": "C to 1 Mo (×3)", "H*": "H to 4 Mo"}, "along_the_path": {"before": {"eV_against_the_top_on_the_structures_mesh": -0.2, "parting_C9–H10_Å": 1.18, "bonded": "C to 1 Mo (×3); H to 1 Mo"}, "top": {"eV_against_the_top_on_the_structures_mesh": 0.0, "parting_C9–H10_Å": 1.56, "bonded": "C to 1 Mo (×3); H to 1 Mo"}, "after": {"eV_against_the_top_on_the_structures_mesh": -0.77, "parting_C9–H10_Å": 3.0, "bonded": "C to 1 Mo (×3); H to 4 Mo"}}, "at_the_top": {"bonds_to_the_slab_Å": {"C1–Mo(s)": [2.22], "C4–Mo(s)": [2.4], "C9–Mo(s)": [2.38], "H10–Mo(s)": [1.79]}, "own_bonds_Å": {"C1–C4": 1.49, "C4–C5": 1.52, "C4–C9": 1.44}, "bader_charge_e": -0.65, "bader_charges_e": {"C1": -0.24, "C4": -0.12, "C5": -0.01, "C9": -0.14}, "work_function_eV": {"clean": 4.15, "with_it": 3.72}, "d_band_centre_of_the_bonded_atoms_when_clean_eV": -0.3, "largest_move_of_a_slab_atom_Å": 0.13, "wavenumbers_cm-1": "871i 100 108 158 215 242 320 390 401 411 437 551 623 778 885 929 950 985 1016 1051 1067 1242 1299 1326 1382 1396 1419 1463 1654 2747 2900 2933 2940 2986 3000 3060", "structure_Å": "C1 0.00 0.00 1.88; H2 -0.75 0.66 2.35; H3 0.98 0.16 2.35; C4 -0.43 -1.43 1.91; C5 -1.88 -1.68 2.27; H6 -1.99 -1.76 3.37; H7 -2.29 -2.65 1.90; H8 -2.53 -0.85 1.96; C9 0.50 -2.49 2.19; H10 1.11 -3.39 1.07; H11 0.10 -3.36 2.71; H12 1.50 -2.19 2.54; Mo(s) 0.17 0.50 -0.28; Mo(s) 0.20 -2.46 -0.17"}}, "notes": ["No barrier was sought between the gas and its adsorbed state."], "run_times": ["a search for a fragment's poses with the learned potential PET-MAD (120 atoms): 1,008 s on 16 vCPUs (Intel Xeon).", "a search for a step's saddles with the learned potential PET-MAD (120 atoms): 1,662 s on 16 vCPUs (Intel Xeon).", "rev-vdW-DF2 search for a saddle and its ends in our DFT code, with the learned potential PET-MAD choosing the steps, 2 runs (120 atoms): 1,456 to 1,966 s each on 16 vCPUs (AMD EPYC, Intel Xeon).", "rev-vdW-DF2 relaxation of a slab in our DFT code (108 atoms): 56 s on 16 vCPUs (AMD EPYC).", "rev-vdW-DF2 single point on a slab in our DFT code, with a search for lower electronic states, 3 runs (108 to 120 atoms): 31 to 1,487 s each on 16 vCPUs (AMD EPYC, Intel Xeon).", "r²SCAN+rVV10 single point on a slab in our DFT code, with a search for lower electronic states, 2 runs (108 to 120 atoms): 206 to 227 s each on 16 vCPUs (AMD EPYC).", "optB88-vdW single point on a slab in our DFT code, with a search for lower electronic states, 2 runs (108 to 120 atoms): 82 to 95 s each on 16 vCPUs (AMD EPYC, Intel Xeon).", "RPBE single point on a slab in our DFT code, with a search for lower electronic states, 2 runs (108 to 120 atoms): 80 to 122 s each on 16 vCPUs (AMD EPYC, Intel Xeon).", "searches for saddles and their ends with a learned potential, and not DFT (120 atoms): 25 s on one shared H100.", "rev-vdW-DF2 force constants of an adsorbate by finite differences in our DFT code, 2 runs (120 atoms): 909 to 2,558 s each on 16 vCPUs (Intel Xeon)."]}